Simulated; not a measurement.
{"material": "amorphous SiO₂/largely crystalline HfO₂ with an oxide layer of 75% Ta and 25% Cs", "family": "dipole layers between amorphous silica and largely crystalline hafnia", "design": {"dopant": "Ta", "codopant": "Cs", "share": 25}, "added_cations_1e14_per_cm2": {"Cs": 1.81, "Ta": 5.44}, "method": "Learned potentials made this structure. NEP89 quenched the two films, and PET-MAD relaxed them, and then, with every mass set to 25 u, melted the middle of the stack at 5000 K, held it at 3200 K for 4.5 ps, cooled it to 1400 K in 9 ps and then to 100 K, and relaxed it. r²SCAN at 500 eV (PAW, Γ point, dipole correction) then relaxed it for up to 12 steps, towards 0.12 eV/Å. Atoms tagged 0 stayed where the potentials put them, and those tagged 2 moved as one body. The undoped stacks' and crystalline oxides' values were calculated beforehand in the DFT code, with the same PAW files. A threshold shift is the vacuum step of a blank, which is the same stack with a layer of HfO₂, less this stack's.", "check_against_measurements": "This method missed its check: for six elements, differences between mean shifts were 0.32 V off, where 0.25 was allowed and predicting no change gives 0.44. That supports a large change's direction, and not its size. The other quantities are unchecked. No measured shift was compared for Cs.", "limits": "There is no silicon channel, gate metal or fixed charge, and the layer was put at the interface by hand. The potentials have no explicit long-range electrostatics. PET-MAD's energies favour large dipoles more than r²SCAN's do, so it probably exaggerates differences between layers. The slab's free faces can set its gap. The melt's height is fixed by an assumed volume for each oxide, which the added thickness mostly repeats.", "note": "This is one small glass. Its step scatters from glass to glass by 0.6 to 1.2 V, depending on the layer, so only the mean of many is a prediction. A state's shares are as the DFT code divides it among the atoms, and another division would give other shares.", "zero_of_the_shifts": "The blank only adds HfO₂ to HfO₂, which should shift nothing, yet its vacuum step lies 0.26 ± 0.05 V from that of the stack with no layer, for an unknown cause. So the zero of these shifts is unsure by about that much, and those from the blank were mostly more negative than the measured ones.", "threshold_shift_of_all_cells_V": {"mean": -0.837, "standard_error": 0.093, "cells": 128, "mean_from_the_stack_with_no_layer": -0.572}, "r2SCAN": {"vacuum_step_hafnia_less_silica_eV": 0.147, "slab_gap_eV": 3.844, "highest_filled_state_shares": {"O": 0.96, "Si": 0.0, "Hf": 0.04, "Ta": 0.0, "Cs": 0.0}, "lowest_empty_state_shares": {"O": 0.33, "Si": 0.03, "Hf": 0.02, "Ta": 0.62, "Cs": 0.0}, "threshold_shift_V": -1.647, "largest_force_left_eV_per_angstrom": 0.068, "dopants": {"Cs": {"effective_coordination_number": 10.17, "oxygen_bond_angstrom": 3.243, "share_of_its_oxygens_on_Si": 0.78, "share_of_its_oxygens_on_Hf": 0.22}, "Ta": {"effective_coordination_number": 4.99, "oxygen_bond_angstrom": 1.925, "share_of_its_oxygens_on_Si": 0.37, "share_of_its_oxygens_on_Hf": 0.48}}, "Si_O_Si_bridges": 39, "oxygens_on_one_Si": 18, "O_O_bonds": 0}, "structure_from_the_learned_potentials": {"cell_angstrom": [10.5, 10.5, 30.0], "elements": "O Si O O O O Si O O O Si O O O Si O O Si O Si O Si O O O Si O Si Si O Si Si O O O O Si O O O O O Si O O O O O Si Si Si Si O O O O O O O O Si O O Si Si Si O O Si O Si O O Hf O Hf Hf Hf Hf O Hf O Hf Hf O O Hf O Hf O Hf O Hf O O Hf O O O Hf O Hf O O O O O O O O O O Hf O O O O O O O O O O O Hf Hf Hf O Hf O O Hf O O O O Hf O Hf O Hf O O O Ta O O Ta O Ta Ta Cs O O O Ta O O Ta O O O O O O O O Cs", "tags": "010100001001101001000101011101000010001111011110110101011011111010010011112211221221121212112222111112212221122121222111122212211112121112222121111111111111111111111111", "positions_angstrom": [[2.121, 7.28, 5.328], [6.993, 9.614, 9.577], [10.264, 1.556, 8.063], [0.762, 0.685, 16.804], [2.691, 8.242, 7.818], [8.355, 8.876, 6.883], [4.831, 10.38, 6.212], [0.05, 10.174, 6.102], [5.679, 2.429, 13.077], [6.27, 8.581, 8.451], [0.687, 0.964, 6.84], [2.257, 8.904, 11.6], [1.546, 2.964, 9.954], [10.127, 7.461, 5.699], [1.187, 7.727, 11.485], [0.096, 8.623, 8.115], [5.405, 4.219, 6.478], [4.647, 6.042, 10.181], [1.073, 3.748, 7.668], [0.381, 2.865, 8.822], [3.674, 9.359, 5.634], [6.834, 5.818, 12.643], [3.021, 3.514, 5.805], [8.069, 8.613, 10.289], [0.8, 4.905, 5.344], [7.399, 5.868, 15.719], [3.218, 2.171, 13.969], [5.478, 1.418, 19.006], [0.868, 6.426, 5.912], [3.685, 5.635, 13.567], [1.425, 3.586, 6.093], [3.498, 0.993, 8.434], [4.831, 1.484, 5.738], [4.603, 10.494, 7.804], [7.79, 0.527, 9.213], [6.742, 6.724, 6.721], [9.913, 8.779, 6.653], [4.023, 2.496, 8.037], [3.339, 0.346, 9.903], [1.841, 4.106, 12.308], [5.822, 9.938, 10.592], [7.967, 6.886, 12.232], [6.857, 8.356, 6.965], [3.363, 5.034, 10.325], [1.409, 6.565, 12.545], [9.408, 3.032, 9.607], [4.255, 7.601, 10.25], [1.055, 6.288, 7.531], [2.086, 5.337, 13.347], [7.151, 2.793, 12.538], [1.317, 7.613, 8.421], [8.589, 8.317, 11.794], [0.813, 2.128, 5.69], [8.252, 9.478, 12.846], [2.126, 0.716, 7.582], [8.219, 1.967, 13.419], [3.773, 2.67, 11.343], [6.137, 9.443, 5.969], [7.488, 4.364, 12.753], [10.184, 8.246, 11.712], [4.176, 1.908, 12.715], [5.735, 5.766, 11.427], [1.449, 5.114, 14.8], [5.452, 5.758, 7.091], [8.528, 1.679, 10.186], [3.242, 7.932, 6.3], [4.287, 6.706, 6.485], [7.306, 2.444, 10.96], [4.372, 2.923, 6.494], [5.309, 5.519, 8.698], [2.618, 3.717, 10.946], [1.253, 7.154, 9.947], [10.119, 3.221, 17.449], [9.873, 7.319, 16.884], [2.437, 3.442, 22.651], [4.187, 4.856, 23.137], [1.722, 1.233, 14.85], [2.554, 0.992, 17.858], [4.187, 10.103, 23.15], [5.941, 5.968, 22.856], [7.144, 6.19, 19.129], [9.436, 3.438, 22.655], [0.687, 4.853, 23.137], [3.827, 5.992, 19.065], [8.88, 6.414, 15.38], [2.437, 0.716, 22.854], [9.356, 9.102, 20.333], [4.186, 8.729, 24.622], [8.172, 3.362, 17.633], [7.683, 3.48, 24.609], [2.436, 8.876, 20.407], [2.176, 6.93, 20.013], [9.438, 2.187, 24.239], [2.436, 8.69, 22.667], [4.183, 3.484, 24.607], [0.688, 10.101, 23.15], [1.937, 1.69, 19.588], [0.576, 5.631, 17.271], [2.352, 4.526, 18.916], [0.518, 5.659, 19.295], [8.092, 1.459, 17.038], [7.689, 4.854, 23.14], [0.686, 6.288, 24.668], [7.736, 10.059, 21.107], [4.188, 1.045, 24.667], [5.934, 3.443, 22.653], [5.934, 8.691, 22.667], [0.776, 4.487, 20.931], [4.628, 2.076, 20.281], [0.688, 1.044, 24.668], [0.69, 3.482, 24.607], [6.383, 6.191, 14.269], [2.437, 7.435, 24.246], [4.077, 4.659, 20.974], [7.692, 6.287, 24.67], [9.437, 0.71, 22.859], [5.939, 0.716, 22.856], [6.962, 6.58, 17.111], [6.77, 2.517, 19.066], [2.986, 10.4, 15.944], [10.16, 7.499, 19.066], [9.438, 5.966, 22.852], [9.435, 8.687, 22.665], [4.187, 6.289, 24.666], [5.868, 3.719, 20.557], [7.686, 10.101, 23.152], [5.937, 2.192, 24.237], [5.563, 4.873, 18.85], [2.431, 3.312, 20.54], [7.712, 7.859, 20.001], [0.957, 8.343, 16.441], [2.438, 2.192, 24.236], [4.138, 9.71, 21.031], [2.436, 5.968, 22.851], [8.716, 8.925, 16.986], [0.732, 9.663, 20.988], [6.036, 9.042, 20.512], [7.687, 1.042, 24.672], [9.439, 7.434, 24.246], [0.687, 8.729, 24.622], [5.939, 7.437, 24.248], [5.191, 7.341, 19.744], [7.682, 8.728, 24.623], [9.452, 0.916, 11.252], [0.937, 3.881, 16.216], [4.813, 8.186, 15.795], [9.316, 0.113, 15.055], [9.402, 0.48, 13.225], [5.996, 10.41, 19.097], [4.043, 9.464, 11.148], [4.396, 7.342, 14.175], [6.023, 0.29, 15.317], [2.342, 2.722, 16.578], [0.786, 0.431, 13.305], [9.579, 10.459, 18.953], [9.429, 0.163, 17.056], [7.354, 4.986, 20.899], [3.283, 6.907, 17.433], [2.851, 8.503, 16.461], [0.339, 2.721, 14.888], [7.431, 4.265, 16.039], [2.662, 7.894, 14.602], [4.866, 8.359, 12.748], [4.499, 1.516, 17.743], [2.698, 9.482, 18.434], [4.163, 0.308, 12.501], [8.816, 5.109, 18.689], [8.515, 5.798, 9.249]]}, "structure_after_r2SCAN": {"cell_angstrom": [10.5, 10.5, 30.0], "elements": "O Si O O O O Si O O O Si O O O Si O O Si O Si O Si O O O Si O Si Si O Si Si O O O O Si O O O O O Si O O O O O Si Si Si Si O O O O O O O O Si O O Si Si Si O O Si O Si O O Hf O Hf Hf Hf Hf O Hf O Hf Hf O O Hf O Hf O Hf O Hf O O Hf O O O Hf O Hf O O O O O O O O O O Hf O O O O O O O O O O O Hf Hf Hf O Hf O O Hf O O O O Hf O Hf O Hf O O O Ta O O Ta O Ta Ta Cs O O O Ta O O Ta O O O O O O O O Cs", "tags": "010100001001101001000101011101000010001111011110110101011011111010010011112211221221121212112222111112212221122121222111122212211112121112222121111111111111111111111111", "positions_angstrom": [[2.121, 7.28, 5.328], [6.958, 9.683, 9.53], [10.264, 1.556, 8.063], [0.53, 0.798, 16.673], [2.691, 8.242, 7.818], [8.355, 8.876, 6.883], [4.831, 10.38, 6.212], [0.05, 10.174, 6.102], [5.622, 2.553, 12.995], [6.27, 8.581, 8.451], [0.687, 0.964, 6.84], [2.214, 8.958, 11.568], [1.503, 2.992, 9.966], [10.127, 7.461, 5.699], [1.114, 7.81, 11.466], [0.096, 8.623, 8.115], [5.405, 4.219, 6.478], [4.584, 6.099, 10.13], [1.073, 3.748, 7.668], [0.381, 2.865, 8.822], [3.674, 9.359, 5.634], [6.73, 5.943, 12.58], [3.021, 3.514, 5.805], [8.087, 8.73, 10.21], [0.8, 4.905, 5.344], [7.212, 5.958, 15.593], [3.134, 2.256, 13.886], [5.156, 1.547, 18.864], [0.868, 6.426, 5.912], [3.553, 5.712, 13.55], [1.425, 3.586, 6.093], [3.498, 0.993, 8.434], [4.831, 1.484, 5.738], [4.603, 10.494, 7.804], [7.679, 0.625, 9.117], [6.742, 6.724, 6.721], [9.913, 8.779, 6.653], [4.023, 2.496, 8.037], [3.309, 0.375, 9.897], [1.769, 4.179, 12.261], [5.796, 9.97, 10.565], [7.853, 7.018, 12.155], [6.857, 8.356, 6.965], [3.286, 5.105, 10.261], [1.282, 6.623, 12.499], [9.37, 3.089, 9.516], [4.2, 7.659, 10.182], [1.055, 6.288, 7.531], [1.965, 5.411, 13.308], [7.081, 2.934, 12.429], [1.317, 7.613, 8.421], [8.526, 8.433, 11.74], [0.813, 2.128, 5.69], [8.144, 9.599, 12.763], [2.126, 0.716, 7.582], [8.166, 2.123, 13.283], [3.728, 2.749, 11.284], [6.137, 9.443, 5.969], [7.422, 4.503, 12.653], [10.122, 8.353, 11.697], [4.126, 1.996, 12.658], [5.635, 5.838, 11.382], [1.284, 5.221, 14.738], [5.452, 5.758, 7.091], [8.436, 1.773, 10.087], [3.242, 7.932, 6.3], [4.287, 6.706, 6.485], [7.228, 2.589, 10.841], [4.372, 2.923, 6.494], [5.309, 5.519, 8.698], [2.57, 3.793, 10.918], [1.202, 7.189, 9.948], [9.798, 3.273, 17.238], [9.602, 7.455, 16.735], [2.085, 3.584, 22.49], [3.835, 4.998, 22.976], [1.584, 1.367, 14.738], [2.277, 1.091, 17.751], [3.835, 10.245, 22.989], [5.59, 6.11, 22.696], [6.855, 6.31, 18.997], [9.084, 3.58, 22.494], [0.335, 4.995, 22.976], [3.521, 6.096, 18.93], [8.691, 6.478, 15.22], [2.085, 0.858, 22.693], [9.008, 9.242, 20.195], [3.834, 8.871, 24.461], [7.862, 3.46, 17.516], [7.331, 3.623, 24.448], [2.094, 8.992, 20.285], [1.864, 7.053, 19.864], [9.086, 2.329, 24.078], [2.084, 8.832, 22.506], [3.832, 3.626, 24.447], [0.336, 10.244, 22.989], [1.617, 1.798, 19.45], [0.238, 5.721, 17.141], [2.028, 4.631, 18.762], [0.211, 5.782, 19.156], [7.77, 1.554, 16.902], [7.337, 4.996, 22.979], [0.335, 6.43, 24.507], [7.388, 10.202, 20.938], [3.836, 1.187, 24.506], [5.582, 3.586, 22.492], [5.583, 8.833, 22.506], [0.444, 4.608, 20.773], [4.282, 2.219, 20.117], [0.336, 1.186, 24.508], [0.338, 3.624, 24.446], [6.23, 6.297, 14.168], [2.086, 7.577, 24.085], [3.745, 4.793, 20.807], [7.341, 6.43, 24.509], [9.085, 0.853, 22.698], [5.587, 0.858, 22.695], [6.807, 6.717, 16.967], [6.454, 2.622, 18.945], [2.767, 10.509, 15.832], [9.826, 7.612, 18.902], [9.086, 6.108, 22.691], [9.083, 8.829, 22.504], [3.835, 6.431, 24.505], [5.541, 3.85, 20.404], [7.334, 10.243, 22.991], [5.586, 2.334, 24.076], [5.268, 4.999, 18.683], [2.102, 3.431, 20.391], [7.384, 8.001, 19.844], [0.712, 8.423, 16.254], [2.086, 2.334, 24.075], [3.792, 9.843, 20.873], [2.084, 6.11, 22.691], [8.484, 9.091, 16.789], [0.392, 9.782, 20.833], [5.691, 9.161, 20.361], [7.336, 1.184, 24.511], [9.087, 7.576, 24.085], [0.336, 8.871, 24.461], [5.587, 7.579, 24.087], [4.881, 7.458, 19.565], [7.331, 8.87, 24.462], [9.352, 0.991, 11.136], [0.67, 3.973, 16.098], [4.586, 8.256, 15.772], [9.134, 0.286, 14.932], [9.307, 0.607, 13.118], [5.637, 10.528, 18.948], [4.017, 9.502, 11.142], [4.216, 7.438, 14.138], [5.841, 0.311, 15.189], [2.081, 2.836, 16.476], [0.687, 0.517, 13.201], [9.279, 10.604, 18.822], [9.175, 0.33, 16.937], [7.008, 5.134, 20.758], [2.956, 6.98, 17.282], [2.592, 8.615, 16.362], [0.174, 2.836, 14.7], [7.164, 4.364, 15.909], [2.494, 8.048, 14.452], [4.793, 8.43, 12.714], [4.205, 1.664, 17.585], [2.396, 9.569, 18.289], [4.146, 0.395, 12.452], [8.498, 5.152, 18.585], [8.526, 5.827, 9.308]]}, "run_times": ["melt and quench of 2 cells with the learned potential PET-MAD, 64 runs (168 atoms): 2,110 to 6,771 s each on 4 vCPUs (AMD EPYC, Intel Xeon).", "r²SCAN relaxation, 128 runs (168 atoms): 144 to 1,174 s each on 16 vCPUs (AMD EPYC, Intel Xeon).", "HSE06 single point, 4 runs (168 atoms): 467 to 1,101 s each on 16 vCPUs (AMD EPYC)."]}